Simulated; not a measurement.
{"formula": "CaCd2As2", "space_group": "P-3m1", "property": "refractive index and optical absorption", "method": {"name": "r²SCAN by independent particles, moved to HSE06's gap, without excitons, local fields, phonons or spin–orbit coupling", "program": "dft", "known_error": "In our tests on 54 crystals with direct gaps over 1.2 eV, it missed the refractive index measured below the gap by 3% on average, while Abbe numbers were about a quarter too high, and absorption near the edge was often only half the measured."}, "caution": "Some of these results are doubtful; see the notes after them.", "values": {"refractive_index_at_long_wavelengths": 3.36, "electronic_permittivity": 11.3, "refractive_index_at_589_nm": 3.79, "refractive_index_at_589_nm_by_polarisation": {"across c": 3.78, "along c": 3.82}, "birefringence_at_long_wavelengths": 0.028, "birefringence_at_589_nm": 0.045, "abbe_number": null, "onset_of_direct_absorption_at_1_per_μm_eV": 1.04, "onset_above_band_gap_eV": 0.08, "onset_of_direct_absorption_at_10_per_μm_eV": 2.0, "direct_absorption_at_589_nm_per_μm": 11, "efficiency_of_an_ideal_solar_cell_0.5_μm_thick_by_direct_absorption_percent": 28.7}, "structure": {"cell": {"a": 4.408, "c": 7.195}, "sites": [["Ca", "1a", 0, 0, 0], ["Cd", "2d", "1/3", "2/3", 0.3662], ["As", "2d", "1/3", "2/3", 0.7625]], "relaxed_in": "r²SCAN", "starting_structure": "a measured one from the Crystallography Open Database"}, "ground_state": {"method": "r²SCAN", "program": "dft", "energy_above_hull_meV_per_atom": 0, "magnetic_order": "none"}, "notes_on_the_results": {"notes": ["Every transition is moved up by 0.19 eV, which makes the least direct gap 0.96 eV, as in HSE06. That is also its band gap.", "The transition across r²SCAN's least direct gap, at Γ, is allowed: its Kane energy 2|p|²/m is 7.4 eV, as a mean over polarisations (11 across c and 0.00 along c). That is summed over the 2 transitions within about 0.03 eV of the lowest. Another strong transition lies only 0.14 eV higher, and isn't counted.", "Some polarisation reaches 1 per μm at 1.00 eV, and at 1.14 eV all of them do, a spread of 0.14 eV. By axis, it is first reached at 1.00 eV across c and 1.14 eV along c.", "Up to 8 eV, the mean ε₂, smoothed, has a peak of 21 at 3.8 eV.", "Light of 589 nm lies above the direct gap, so the index there is the real part of a complex one, which we haven't tested and which can change fast with the wavelength. The mean index rises by 0.2700 from 656 to 486 nm, for an Abbe number of 10.3, which doesn't count, since the crystal absorbs at or near those wavelengths.", "Sunlight (AM1.5G) offers 50.4 mA/cm² above the band gap of 0.96 eV, of which a film 500 nm thick on a mirror, with no reflection at its front, absorbs 46.4. With only the radiative loss of a perfect absorber with that gap, a film's efficiency would be 28.7%.", "Spin–orbit coupling, which is left out, narrows the band gap by 0.09 eV, and may move the onsets by as much.", "The onsets share the error of HSE06's gap. In our tests on 27 semiconductors to which it gave under 1 eV, HSE06 missed the measured gap by 0.2 eV on average.", "The remaining notes are on the crystal's structure and ground state.", "At its size, the gap in r²SCAN is typically 20 to 40% too narrow, by our tests, and can be under half the real one."]}, "run_times": {"this_property": ["HSE06 single point (5 atoms, 144 k-points): 20 s on 16 vCPUs (AMD EPYC).", "r²SCAN single point with independent-particle optics, 2 runs (5 atoms, 320 k-points): 12 s (1 k-point for the optics, 14 empty bands) and 10 min (28 empty bands) on 4 vCPUs (Intel Xeon).", "Together these used 48 vCPU-minutes."]}}